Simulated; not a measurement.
{"step": "CH3N(CH)CH* → CH3NCH* + CH*", "face": "Ir(111)", "about": "Part of a network of reactions for the thermal atomic layer deposition of Ir on itself. The slab was cut from the crystal at rev-vdW-DF2's lattice (a = 3.859 Å), and is 11.1 Å thick, with its lowest 67% of atoms held. In rev-vdW-DF2's tests of this slab with Cl, CO and an adatom, a finer k-mesh than the energies' moved an energy of adsorption by up to 0.02 eV (1.0%), a wider cell (where the site was the same) by 0.05 eV (2.3%), and more held layers by 0.06 eV (2.9%), where the percentages are of those energies' mean size.", "method": "Plane-wave PAW DFT in our DFT code. rev-vdW-DF2 made the structures and vibrations, from starts that learned potentials proposed, and r²SCAN+rVV10, optB88-vdW and RPBE are single points on those structures. optB88-vdW is close kin to rev-vdW-DF2, so their agreement shows little, and RPBE has no dispersion, so it binds large fragments too weakly. A star marks what is adsorbed. Each fragment is alone in its cell on a clean face, where a film that grows is crowded and rough. Energies are electronic, with no zero-point energy unless they say so. The slab is Ir96, with its lowest 64 atoms held, in a cell of 1.03 nm² by 30 Å, with a dipole correction. Its k-mesh is 2×2 shifted for structures and 3×3 shifted for energies, which are extrapolated from a Gaussian smearing of 0.2 eV. Each energy had a search for lower electronic states. rev-vdW-DF2's also tested for a magnet, and the other methods have spin only where it found one. Wavenumbers are with the slab held still, so by the reduced mass the stretch of a bond to one of its atoms is too low, by up to about half where that atom is much the lighter. Reactants and products are each at their lowest found, and apart, from runs that aren't among those timed here. Atoms count as bonded within 1.22 times the sum of their covalent radii plus 0.1 Å, and hollows of different stacking aren't told apart.", "search": "The learned potential PET-MAD began 18 scans and 40 guesses with the bonds half made, and refined the lowest, which it also tried at 24 other places. Another learned potential climbed from 32 copies of the lowest tops. DFT tried 4 of the lowest paths, and a lower one may exist. Moves between sites and conformers are taken to be faster than the step. One calculator jumped between all these structures, which is the likely cause of any warning on its trajectory's energy.", "known_errors": ["Against 15 barriers of small molecules on Ru, Rh, Ir and NiAl, derived from measurements (three are those of functionals that match molecular beams, one of them RPBE), the mean absolute error was 0.41 eV (46% of the mean size) in rev-vdW-DF2, 0.50 (55%) in r²SCAN+rVV10, 0.35 (39%) in optB88-vdW and 0.16 (18%) in RPBE. On average rev-vdW-DF2 put the 7 from the gas 0.56 eV (77%) too low, the 5 splittings on the surface 0.29 eV (31%) too low and the 3 recombinations 0.28 eV (22%) too high. In rev-vdW-DF2, 29 differences between them of over 0.2 eV (0.87 on average) were 58% off, and 86% had the right sign. So rev-vdW-DF2 missed our pass mark (0.2 eV and 25%, with differences under 50% off and 85% right in sign). RPBE met it. Trends between faces are barely tested. No measured case had a halogen, a precursor or a large ligand, or was on Mo or a silicide.", "A random 162 steps were searched again on PET-MAD alone, about three times as hard and from another seed. In rev-vdW-DF2 its top was over 0.1 eV lower (about 14% of a typical barrier) in 24, and that much higher in 11. Only 10 of the lower ones were converged saddles that lead to the products, and those were at most 0.5 eV lower.", "As a test of the program alone, VASP made r²SCAN+rVV10 single points on the same structures for 1099 steps of smaller fragments without spin. Its barriers differed from our DFT code's by a mean 0.004 eV (0.6% of their mean size), and by at most 0.03."], "outcome": "The top is a saddle that was converged on DFT's forces, with a negative curvature along its mode. DFT relaxations from its two sides gave the structures before and after it. Those could stop at 0.05 eV/Å, so either may be a shelf and no true minimum.", "top_above_the_reactants_eV": {"rev-vdW-DF2": 0.89, "r²SCAN+rVV10": 0.91, "optB88-vdW": 0.96, "RPBE": 1.11, "range": "0.22 eV, 23% of their mean size (0.07 eV without RPBE)"}, "reaction_energy_eV": {"rev-vdW-DF2": -0.58, "r²SCAN+rVV10": -0.69, "optB88-vdW": -0.56, "RPBE": -0.48, "range": "0.21 eV, 36% of their mean size (0.13 eV without RPBE)", "signs": "agree"}, "rates": {"about": "By transition-state theory, at kT/h over the highest in free energy of the top and the two sides, with no tunnelling, diffusion or count of equivalent paths. Where two fragments meet, a constant is per site, and is to be multiplied by both coverages. The adsorbate's atoms vibrate harmonically on a rigid slab, with imaginary modes and those under 50 cm⁻¹ raised to that, which understates the entropy of what is loosely bound.", "°C": [200, 300, 400], "forward": {"rev-vdW-DF2_zero_point_change_to_the_top_eV": -0.11, "rev-vdW-DF2_prefactor_over_the_top_at_300_°C_per_s": "4.1e+12", "log10_rate_constant_per_s": {"rev-vdW-DF2": [4.2, 5.7, 6.8], "r²SCAN+rVV10": [4.1, 5.6, 6.7], "optB88-vdW": [3.6, 5.2, 6.4], "RPBE": [1.9, 3.9, 5.2], "range": [2.3, 1.8, 1.6], "range_without_RPBE": [0.6, 0.5, 0.4]}}, "backward": {"rev-vdW-DF2_zero_point_change_to_the_top_eV": -0.03, "rev-vdW-DF2_prefactor_over_the_top_at_300_°C_per_s": "3.1e+12", "log10_rate_constant_per_s": {"rev-vdW-DF2": [-3.0, -0.2, 1.7], "r²SCAN+rVV10": [-4.2, -1.3, 0.8], "optB88-vdW": [-3.4, -0.6, 1.4], "RPBE": [-4.2, -1.3, 0.8], "range": [1.2, 1.1, 0.9], "range_without_RPBE": [1.2, 1.1, 0.9]}}}, "in_rev-vdW-DF2": {"apart": {"CH3N(CH)CH*": "C to 2 Ir; C to 1 Ir", "CH*": "C to 3 Ir", "CH3NCH*": "C to 1 Ir; N to 1 Ir"}, "along_the_path": {"before": {"eV_against_the_top_on_the_structures_mesh": -0.66, "parting_C1–N3_Å": 1.49, "bonded": "C to 2 Ir (×2); N to 1 Ir"}, "top": {"eV_against_the_top_on_the_structures_mesh": 0.0, "parting_C1–N3_Å": 2.05, "bonded": "C to 2 Ir (×2); N to 1 Ir"}, "after": {"eV_against_the_top_on_the_structures_mesh": -1.28, "parting_C1–N3_Å": 3.13, "bonded": "C to 3 Ir; N to 1 Ir; C to 2 Ir"}}, "at_the_top": {"bonds_to_the_slab_Å": {"C1–Ir(s)": [1.94, 2.03], "N3–Ir(s)": [2.06], "C4–Ir(s)": [2.08, 2.1]}, "own_bonds_Å": {"C1–H2": 1.1, "N3–C4": 1.41, "C4–H5": 1.1, "N3–C6": 1.45, "C6–H7": 1.1, "C6–H8": 1.1, "C6–H9": 1.1}, "bader_charge_e": -0.43, "bader_charges_e": {"C1": -0.24, "H2": 0.1, "N3": -0.92, "C4": 0.16, "H5": 0.06, "C6": 0.33, "H7": 0.04, "H8": 0.01, "H9": 0.04}, "work_function_eV": {"clean": 5.75, "with_it": 4.73}, "d_band_centre_of_the_bonded_atoms_when_clean_eV": -2.13, "largest_move_of_a_slab_atom_Å": 0.22, "wavenumbers_cm-1": "495i 114 162 193 257 311 426 440 518 632 649 767 786 861 912 1066 1075 1191 1196 1380 1416 1430 2908 2953 2968 3027 3043", "structure_Å": "C1 0.00 0.00 1.54; H2 0.29 -0.16 2.58; N3 -1.96 0.42 1.95; C4 -2.25 -0.93 1.68; H5 -2.32 -1.59 2.56; C6 -2.40 1.05 3.18; H7 -3.50 1.16 3.18; H8 -2.10 0.44 4.04; H9 -1.95 2.05 3.25; Ir(s) 0.54 1.17 0.09; Ir(s) -0.80 -1.30 0.20; Ir(s) -2.23 1.22 0.06; Ir(s) -3.57 -1.23 0.10"}}, "run_times": ["a search for a fragment's poses with the learned potential PET-MAD (105 atoms): 650 s on 16 vCPUs (AMD EPYC).", "a search for a step's saddles with the learned potential PET-MAD (105 atoms): 1,302 s on 16 vCPUs (Intel Xeon).", "rev-vdW-DF2 search for a saddle and its ends in our DFT code, with the learned potential PET-MAD choosing the steps, 2 runs (105 atoms): 1,207 to 1,900 s each on 16 vCPUs (AMD EPYC, Intel Xeon).", "rev-vdW-DF2 relaxation of a slab in our DFT code (96 atoms): 58 s on 16 vCPUs (AMD EPYC).", "rev-vdW-DF2 single point on a slab in our DFT code, with a search for lower electronic states, 3 runs (96 to 105 atoms): 37 to 521 s each on 16 vCPUs (AMD EPYC).", "r²SCAN+rVV10 single point on a slab in our DFT code, with a search for lower electronic states, 2 runs (96 to 105 atoms): 276 to 708 s each on 16 vCPUs (AMD EPYC, Intel Xeon).", "optB88-vdW single point on a slab in our DFT code, with a search for lower electronic states, 2 runs (96 to 105 atoms): 70 to 141 s each on 16 vCPUs (AMD EPYC, Intel Xeon).", "RPBE single point on a slab in our DFT code, with a search for lower electronic states, 2 runs (96 to 105 atoms): 52 to 76 s each on 16 vCPUs (AMD EPYC).", "searches for saddles and their ends with a learned potential, and not DFT (105 atoms): 29 s on one shared H100.", "rev-vdW-DF2 force constants of an adsorbate by finite differences in our DFT code, 2 runs (105 atoms): 737 to 1,821 s each on 16 vCPUs (AMD EPYC, Intel Xeon)."]}